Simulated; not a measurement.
{"material": "R-3m PtCoO₂(01-12) on Fm-3m LaH₂(110)", "family": "joints between two conductors", "design": {"substrate": "LaH2", "film": "PtCoO2", "fit": 1}, "method": "One abrupt interface between two stoichiometric slabs in vacuum, at 0 K, with the film strained to the substrate. Indices are on the axes of each space group's standard setting. Each crystal was relaxed beforehand in r²SCAN+rVV10 in VASP. The learned potential PET-MAD ranked its faces and endings, and with D3 chose the arrangement, and but for magnetic metals and some other magnets set the film's thinning and inner displacements and each slab's far face, which DFT holds as they are. r²SCAN+rVV10 in our DFT code (PAW, 480 eV, dipole correction) relaxed up to 6 Å on each side of the interface, and the same atoms of each slab alone, for up to three pairs of endings. The values are those of the pair with the highest work of separation less the cost of its two cuts, which is the potential's less what the bare slabs gain in DFT.", "check_against_measurements": {"summary": "The works were compared with published values for 30 pairs. The 6 pairs of solid elements, whose values rest on estimated surface energies, were 0.27 J/m² off (root mean square), but the 24 of a metal on a carbide, nitride or boride, mostly measured as liquid drops and then raised by 28% (the median by which the solid metals' calculated surface energies exceed their liquids' measured surface tensions), were 1.3 J/m² too high on average, and their differences hardly beat predicting none (1.15 against 1.26 J/m²). The work functions of 41 faces, nearly all of elements, were 0.31 eV off, and 0.11 eV too low on average. Works between other compounds, and the distance, are unchecked. About a fifth of the library was added after this comparison: most of its magnets, ordered alloys and semimetals, every crystal of over 24 atoms, and those with Pr, Nd or a noble gas.", "properties": {"work of separation": {"bar": "missed, with an error in a change of 1.18 J/m², against a bar of 0.45 and 1.44 for predicting no change", "least_change_taken_as_resolved": "1.45 J/m²"}, "contact potential": {"bar": "missed, with an error in a change of 0.41 eV, against a bar of 0.30 and 0.82 for predicting no change", "least_change_taken_as_resolved": "0.45 eV"}}}, "warnings": ["Nothing tests how far the two crystals would react in time, or whether this interface could be grown. Other faces, endings or oxygen contents can give very different values."], "substrate": {"formula": "LaH2", "space_group": "Fm-3m", "lattice_lengths_A": [5.651, 5.651, 5.651], "face": "(110)", "cells_in_the_ending": 1, "outer_planes_before_relaxing": "LaH₂, LaH₂ at 2.0 Å", "on_the_relaxed_bare_face": "each element's outermost atom lies at a depth of 0.0 Å for H and 0.2 Å for La", "bare_work_function_eV": 1.74}, "film": {"formula": "PtCoO2", "space_group": "R-3m", "lattice_lengths_A": [2.815, 2.815, 17.819], "face": "(01-12)", "cells_in_the_ending": 1, "outer_planes_before_relaxing": "O, PtCo at 0.5 Å, O at 1.1 Å, O at 2.4 Å", "on_the_relaxed_bare_face": "each element's outermost atom lies at a depth of 0.0 Å for O, 0.6 Å for Co and 0.6 Å for Pt", "note": "The lattice lengths are the unstrained crystal's, and the bare levels the strained film's.", "bare_work_function_eV": 5.17}, "fit": "4 cells of PtCoO₂(01-12) on 3 of LaH₂(110), with [2-1-10] along [001], in 67.7 Å² and 134 atoms; the film is strained by +0.4% and −2.7% in the plane and +1.3% along its normal", "values": {"work_of_separation_J_per_m2": 1.95, "shortest_distance_across_A": 2.46, "contact_potential_eV": 3.44}, "standard_errors": {}, "definitions": {"work_of_separation_J_per_m2": "The energy to part the interface into two relaxed slabs, with the film still strained.", "shortest_distance_across_A": "The shortest distance between an atom of the substrate and one of the film.", "contact_potential_eV": "The film's work function less the substrate's, on the bare faces that join."}, "search": ["the learned potential PET-MAD, with D3's dispersion, relaxed 32 placings, and has a work of separation of 2.29 J/m² for this one", "LaH₂ ends, before relaxing and in one cell of its face, in LaH₂, LaH₂ at 2.0 Å", "PtCoO₂ ends, before relaxing and in one cell of its face, in O, PtCo at 0.5 Å, O at 1.1 Å, O at 2.4 Å"], "other_endings": [], "bonding": "shortest distance across 2.46 Å (O–La, the film's atom first); contacts within 1.17 times their covalent radii and 0.7 Å of both atoms' shortest: O–La 5.9 per nm² at 2.46–2.47 Å, Co–La 4.4 per nm² at 2.63–3.11 Å, Pt–La 5.9 per nm² at 3.01–3.06 Å", "structure": {"cell_A": [[0.0, 5.651, 0.0], [-11.987, 0.0, 0.0], [0.0, 0.0, 35.84]], "symbols": "La H H La H H La H H La H H La H H La H H La H H La H H La H H La H H La H H La H H La H H La H H La H H La H H La H H La H H O Co Pt O O Co Pt O O Co Pt O O Co Pt O O Co Pt O O Co Pt O O Co Pt O O Co Pt O O Co Pt O O Co Pt O O Co Pt O O Co Pt O O Co Pt O O Co Pt O O Co Pt O O Co Pt O O Co Pt O O Co Pt O O Co Pt O O Co Pt O", "substrate_atoms": 54, "positions_from_the_learned_potential_A": [[-5.99, 2.83, 6.77], [-7.99, 4.14, 6.54], [-7.99, 1.51, 6.53], [-7.99, 0.0, 8.51], [-6.0, 1.39, 8.56], [-6.0, 4.27, 8.56], [-5.99, 2.83, 10.55], [-8.0, 4.26, 10.55], [-7.99, 1.4, 10.55], [-7.98, 0.0, 12.52], [-5.99, 1.4, 12.55], [-5.99, 4.26, 12.55], [-6.01, 2.83, 14.55], [-7.99, 4.24, 14.55], [-7.98, 1.41, 14.55], [-8.01, 0.0, 16.84], [-6.08, 1.24, 16.2], [-6.08, 4.41, 16.21], [-1.99, 2.83, 6.77], [-4.0, 4.14, 6.54], [-3.99, 1.51, 6.53], [-4.0, 0.0, 8.51], [-2.01, 1.39, 8.56], [-2.0, 4.27, 8.56], [-2.0, 2.83, 10.55], [-4.0, 4.26, 10.55], [-4.0, 1.4, 10.55], [-3.99, 0.0, 12.54], [-2.01, 1.41, 12.57], [-2.0, 4.24, 12.57], [-2.0, 2.83, 14.61], [-4.01, 4.23, 14.57], [-4.01, 1.43, 14.57], [-4.11, 0.0, 16.91], [-1.96, 1.27, 16.34], [-1.96, 4.37, 16.35], [-9.99, 2.83, 6.77], [-0.0, 4.14, 6.54], [-11.99, 1.51, 6.53], [-0.0, 0.0, 8.51], [-10.0, 1.39, 8.56], [-9.99, 4.27, 8.56], [-9.99, 2.83, 10.55], [-0.0, 4.26, 10.55], [-0.0, 1.4, 10.55], [-0.01, 0.0, 12.52], [-9.99, 1.38, 12.52], [-9.99, 4.27, 12.52], [-9.96, 2.83, 14.5], [-11.98, 4.21, 14.52], [-11.98, 1.44, 14.52], [-11.84, 5.65, 16.71], [-9.91, 1.23, 16.11], [-9.91, 4.41, 16.13], [-3.63, 1.41, 29.31], [-2.6, 5.65, 28.75], [-5.48, 1.41, 28.7], [-1.42, 1.41, 28.23], [-3.05, 5.65, 26.95], [-1.94, 1.41, 26.41], [-4.94, 5.65, 26.36], [-0.85, 5.65, 25.83], [-2.49, 1.41, 24.58], [-1.38, 5.65, 24.03], [-4.38, 1.41, 24.03], [-0.28, 1.42, 23.48], [-1.91, 5.65, 22.24], [-0.81, 1.42, 21.68], [-3.83, 5.65, 21.72], [-5.7, 5.65, 21.12], [-1.34, 1.42, 19.86], [-6.19, 5.65, 19.23], [-3.24, 1.43, 19.36], [-5.1, 1.4, 18.65], [-9.63, 1.41, 29.31], [-8.59, 5.65, 28.75], [-11.48, 1.41, 28.7], [-7.41, 1.41, 28.23], [-9.04, 5.65, 26.95], [-7.94, 1.41, 26.41], [-10.94, 5.65, 26.36], [-6.84, 5.65, 25.83], [-8.48, 1.41, 24.58], [-7.38, 5.65, 24.03], [-10.37, 1.41, 24.03], [-6.28, 1.42, 23.45], [-7.9, 5.65, 22.21], [-6.82, 1.41, 21.63], [-9.8, 0.0, 21.71], [-11.68, 0.0, 21.19], [-7.35, 1.41, 19.75], [-0.24, 5.65, 19.33], [-9.28, 1.41, 19.2], [-11.2, 1.4, 18.59], [-3.63, 4.23, 29.31], [-2.6, 2.82, 28.75], [-5.48, 4.24, 28.7], [-1.42, 4.24, 28.23], [-3.05, 2.82, 26.95], [-1.94, 4.24, 26.41], [-4.94, 2.82, 26.36], [-0.85, 2.82, 25.83], [-2.49, 4.24, 24.58], [-1.38, 2.83, 24.03], [-4.38, 4.24, 24.03], [-0.28, 4.23, 23.48], [-1.93, 2.83, 22.23], [-0.81, 4.24, 21.68], [-3.84, 2.83, 21.71], [-5.72, 2.83, 21.07], [-1.34, 4.23, 19.86], [-6.19, 2.82, 19.21], [-3.23, 4.22, 19.36], [-5.1, 4.25, 18.65], [-9.63, 4.23, 29.31], [-8.59, 2.82, 28.75], [-11.48, 4.24, 28.7], [-7.41, 4.24, 28.23], [-9.04, 2.82, 26.95], [-7.94, 4.24, 26.41], [-10.94, 2.82, 26.36], [-6.84, 2.82, 25.83], [-8.48, 4.24, 24.58], [-7.38, 2.83, 24.03], [-10.37, 4.24, 24.03], [-6.28, 4.23, 23.45], [-7.92, 2.82, 22.21], [-6.82, 4.24, 21.63], [-9.81, 2.83, 21.67], [-11.69, 2.82, 21.1], [-7.35, 4.24, 19.75], [-0.23, 2.82, 19.26], [-9.28, 4.24, 19.21], [-11.19, 4.25, 18.59]], "relaxed_positions_A": [[-5.99, 2.83, 6.77], [-7.99, 4.14, 6.54], [-7.99, 1.51, 6.53], [-7.99, 0.0, 8.51], [-6.0, 1.39, 8.56], [-6.0, 4.27, 8.56], [-5.99, 2.83, 10.55], [-8.0, 4.26, 10.55], [-7.99, 1.4, 10.55], [-7.99, 0.0, 12.5], [-5.98, 1.38, 12.53], [-5.98, 4.28, 12.53], [-6.01, 2.83, 14.51], [-7.98, 4.26, 14.53], [-7.98, 1.4, 14.53], [-8.0, 0.0, 16.84], [-6.08, 1.22, 16.14], [-6.08, 4.44, 16.14], [-1.99, 2.83, 6.77], [-4.0, 4.14, 6.54], [-3.99, 1.51, 6.53], [-4.0, 0.0, 8.51], [-2.01, 1.39, 8.56], [-2.0, 4.27, 8.56], [-2.0, 2.83, 10.55], [-4.0, 4.26, 10.55], [-4.0, 1.4, 10.55], [-3.98, 0.0, 12.52], [-2.0, 1.4, 12.55], [-2.0, 4.25, 12.55], [-1.99, 2.83, 14.59], [-4.0, 4.24, 14.57], [-4.0, 1.41, 14.57], [-4.11, 0.0, 16.83], [-1.96, 1.23, 16.28], [-1.96, 4.42, 16.28], [-9.99, 2.83, 6.77], [-0.0, 4.14, 6.54], [-11.99, 1.51, 6.53], [-0.0, 0.0, 8.51], [-10.0, 1.39, 8.56], [-9.99, 4.27, 8.56], [-9.99, 2.83, 10.55], [-0.0, 4.26, 10.55], [-0.0, 1.4, 10.55], [-0.01, 0.0, 12.5], [-9.99, 1.38, 12.52], [-9.99, 4.28, 12.52], [-9.94, 2.83, 14.5], [-11.97, 4.21, 14.52], [-11.97, 1.44, 14.52], [-11.82, 5.65, 16.67], [-9.88, 1.22, 16.1], [-9.88, 4.43, 16.1], [-3.65, 1.41, 29.3], [-2.62, 5.65, 28.74], [-5.5, 1.41, 28.69], [-1.44, 1.41, 28.22], [-3.07, 5.65, 26.94], [-1.96, 1.41, 26.4], [-4.96, 5.65, 26.36], [-0.87, 5.65, 25.83], [-2.51, 1.41, 24.58], [-1.4, 5.65, 24.03], [-4.4, 1.41, 24.03], [-0.3, 1.41, 23.48], [-1.93, 5.65, 22.23], [-0.82, 1.41, 21.67], [-3.84, 5.65, 21.7], [-5.71, 5.65, 21.11], [-1.35, 1.42, 19.88], [-6.2, 5.65, 19.14], [-3.23, 1.43, 19.33], [-5.1, 1.42, 18.59], [-9.65, 1.41, 29.3], [-8.61, 5.65, 28.74], [-11.5, 1.41, 28.69], [-7.43, 1.41, 28.22], [-9.06, 5.65, 26.94], [-7.96, 1.41, 26.4], [-10.96, 5.65, 26.36], [-6.86, 5.65, 25.83], [-8.5, 1.41, 24.58], [-7.4, 5.65, 24.03], [-10.39, 1.41, 24.03], [-6.29, 1.41, 23.45], [-7.91, 5.65, 22.2], [-6.82, 1.41, 21.6], [-9.81, -0.0, 21.68], [-11.69, 0.0, 21.16], [-7.35, 1.41, 19.75], [-0.32, 5.65, 19.25], [-9.3, 1.42, 19.21], [-11.22, 1.42, 18.58], [-3.65, 4.23, 29.3], [-2.62, 2.82, 28.74], [-5.5, 4.24, 28.69], [-1.44, 4.24, 28.22], [-3.07, 2.82, 26.94], [-1.96, 4.24, 26.4], [-4.96, 2.82, 26.36], [-0.87, 2.82, 25.83], [-2.51, 4.24, 24.58], [-1.4, 2.83, 24.03], [-4.4, 4.24, 24.03], [-0.3, 4.24, 23.48], [-1.94, 2.83, 22.22], [-0.82, 4.24, 21.67], [-3.85, 2.83, 21.67], [-5.72, 2.83, 21.04], [-1.35, 4.23, 19.88], [-6.2, 2.83, 19.19], [-3.23, 4.22, 19.33], [-5.1, 4.23, 18.59], [-9.65, 4.23, 29.3], [-8.61, 2.82, 28.74], [-11.5, 4.24, 28.69], [-7.43, 4.24, 28.22], [-9.06, 2.82, 26.94], [-7.96, 4.24, 26.4], [-10.96, 2.82, 26.36], [-6.86, 2.82, 25.83], [-8.5, 4.24, 24.58], [-7.4, 2.83, 24.03], [-10.39, 4.24, 24.03], [-6.29, 4.24, 23.45], [-7.92, 2.83, 22.2], [-6.82, 4.24, 21.6], [-9.82, 2.83, 21.65], [-11.7, 2.83, 21.1], [-7.35, 4.24, 19.75], [-0.25, 2.83, 19.26], [-9.3, 4.24, 19.21], [-11.22, 4.24, 18.58]], "largest_force_eV_per_A": 0.05}, "run_times": ["structure search with the learned potential PET-MAD and D3 (134 atoms): 216 s on 16 vCPUs (AMD EPYC).", "r²SCAN+rVV10 relaxation of a slab in our DFT code, 3 runs (54 to 134 atoms): 47 to 352 s each on 16 vCPUs (AMD EPYC, Intel Xeon).", "r²SCAN+rVV10 single point of a slab in our DFT code, 3 runs (54 to 134 atoms): 29 to 348 s each on 16 vCPUs (AMD EPYC, Intel Xeon)."]}